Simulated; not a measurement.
{"formula": "LaIr2B2", "space_group": "Fddd", "property": "shifts of the vibrations at Γ with pressure", "method": {"name": "harmonic modes at Γ, from force constants by perturbation theory in r²SCAN, in cells with 2% less and more volume, with the shape and atoms relaxed", "program": "The DFT code, with our own scripts for the modes and their slopes", "known_error": "In our only test on a metal, Sb, the slope was nearly twice the measured one, while in 14 insulators without moments, half of 62 measured slopes, all under 10 cm⁻¹ per GPa, were met within 0.4."}, "notes": ["A Grüneisen parameter is −d ln ν/d ln V, and a slope is that times the frequency over the bulk modulus, both at zero pressure and 0 K.", "In our tests, two codes' Grüneisen parameters differed by up to 0.15 for lines above 170 cm⁻¹, and mostly by up to 0.4 for those from 90 to 150, and none under 90 was compared. For a line near 90 cm⁻¹ that pressure softens fast, they were −5.9 and −4.4.", "In our tests on 20 non-magnetic metals in r²SCAN, 1.5 times the k-points along each axis changed the highest line's Grüneisen parameter by 3% or less in 18, and by 10 and 14% in the other two.", "The k-points can move a metal's low modes far: in our tests a denser mesh raised one by half in one metal, and made a large imaginary one real in another.", "The values leave out spin–orbit coupling."], "caution": "Some of these results are doubtful; see the notes after them.", "values": {"highest_mode_slope_cm-1_per_GPa": 6.8, "highest_mode_gruneisen_parameter": 1.69, "least_gruneisen_parameter_of_modes_from_50_cm-1": 0.66, "modes": [{"frequency_cm-1": 83, "symmetry": "B1u", "allowed_in": "infrared", "gruneisen_parameter": 2.3, "slope_cm-1_per_GPa": 1.0, "kinetic_energy_and_motion": "La 73%, Ir 26%"}, {"frequency_cm-1": 101, "symmetry": "B2u", "allowed_in": "infrared", "gruneisen_parameter": 2.7, "slope_cm-1_per_GPa": 1.4, "kinetic_energy_and_motion": "La 70%, Ir 30%"}, {"frequency_cm-1": 103, "symmetry": "B1g", "allowed_in": "Raman", "gruneisen_parameter": 1.1, "slope_cm-1_per_GPa": 0.6, "kinetic_energy_and_motion": "La 93%"}, {"frequency_cm-1": 105, "symmetry": "B3u", "allowed_in": "infrared", "gruneisen_parameter": 1.8, "slope_cm-1_per_GPa": 0.9, "kinetic_energy_and_motion": "Ir 66%, La 33%"}, {"frequency_cm-1": 109, "symmetry": "B3g", "allowed_in": "Raman", "gruneisen_parameter": 1.4, "slope_cm-1_per_GPa": 0.8, "kinetic_energy_and_motion": "La 69%, Ir 29%"}, {"frequency_cm-1": 119, "symmetry": "B3g", "allowed_in": "Raman", "gruneisen_parameter": 1.4, "slope_cm-1_per_GPa": 0.9, "kinetic_energy_and_motion": "Ir 76%, La 23%"}, {"frequency_cm-1": 125, "symmetry": "B1g", "allowed_in": "Raman", "gruneisen_parameter": 1.4, "slope_cm-1_per_GPa": 0.9, "kinetic_energy_and_motion": "Ir 94%"}, {"frequency_cm-1": 125, "symmetry": "B2g", "allowed_in": "Raman", "gruneisen_parameter": 1.3, "slope_cm-1_per_GPa": 0.8, "kinetic_energy_and_motion": "La 88%"}, {"frequency_cm-1": 143, "symmetry": "B3u", "allowed_in": "infrared", "gruneisen_parameter": 2.0, "slope_cm-1_per_GPa": 1.5, "kinetic_energy_and_motion": "Ir 58%, La 42%"}, {"frequency_cm-1": 148, "symmetry": "B2g", "allowed_in": "Raman", "gruneisen_parameter": 1.1, "slope_cm-1_per_GPa": 0.8, "kinetic_energy_and_motion": "Ir 88%"}, {"frequency_cm-1": 161, "symmetry": "B2u", "allowed_in": "infrared", "gruneisen_parameter": 1.6, "slope_cm-1_per_GPa": 1.4, "kinetic_energy_and_motion": "Ir 96%"}, {"frequency_cm-1": 178, "symmetry": "Ag", "allowed_in": "Raman", "gruneisen_parameter": 1.77, "slope_cm-1_per_GPa": 1.6, "kinetic_energy_and_motion": "Ir 99%"}, {"frequency_cm-1": 180, "symmetry": "B3g", "allowed_in": "Raman", "gruneisen_parameter": 1.73, "slope_cm-1_per_GPa": 1.6, "kinetic_energy_and_motion": "Ir 91%"}, {"frequency_cm-1": 190, "symmetry": "Au", "allowed_in": "neither Raman nor infrared", "gruneisen_parameter": 1.9, "slope_cm-1_per_GPa": 1.8, "kinetic_energy_and_motion": "Ir 99%"}, {"frequency_cm-1": 203, "symmetry": "B2g", "allowed_in": "Raman", "gruneisen_parameter": 2.17, "slope_cm-1_per_GPa": 2.2, "kinetic_energy_and_motion": "Ir 99%"}, {"frequency_cm-1": 325, "symmetry": "B3g", "allowed_in": "Raman", "gruneisen_parameter": 0.82, "slope_cm-1_per_GPa": 1.4, "kinetic_energy_and_motion": "B 98%"}, {"frequency_cm-1": 344, "symmetry": "B1g", "allowed_in": "Raman", "gruneisen_parameter": 0.81, "slope_cm-1_per_GPa": 1.4, "kinetic_energy_and_motion": "B 99%"}, {"frequency_cm-1": 360, "symmetry": "B3u", "allowed_in": "infrared", "gruneisen_parameter": 0.66, "slope_cm-1_per_GPa": 1.2, "kinetic_energy_and_motion": "B 97%"}, {"frequency_cm-1": 411, "symmetry": "B1u", "allowed_in": "infrared", "gruneisen_parameter": 0.75, "slope_cm-1_per_GPa": 1.6, "kinetic_energy_and_motion": "B 98%"}, {"frequency_cm-1": 478, "symmetry": "B2g", "allowed_in": "Raman", "gruneisen_parameter": 1.58, "slope_cm-1_per_GPa": 3.9, "kinetic_energy_and_motion": "B 99%; stretches Ir–B"}, {"frequency_cm-1": 486, "symmetry": "B2u", "allowed_in": "infrared", "gruneisen_parameter": 1.51, "slope_cm-1_per_GPa": 3.7, "kinetic_energy_and_motion": "B 96%; stretches Ir–B"}, {"frequency_cm-1": 537, "symmetry": "Au", "allowed_in": "neither Raman nor infrared", "gruneisen_parameter": 1.26, "slope_cm-1_per_GPa": 3.5, "kinetic_energy_and_motion": "B 99%; stretches Ir–B"}, {"frequency_cm-1": 539, "symmetry": "Ag", "allowed_in": "Raman", "gruneisen_parameter": 1.38, "slope_cm-1_per_GPa": 3.8, "kinetic_energy_and_motion": "B 99%; stretches Ir–B"}, {"frequency_cm-1": 632, "symmetry": "B1u", "allowed_in": "infrared", "gruneisen_parameter": 2.46, "slope_cm-1_per_GPa": 7.9, "kinetic_energy_and_motion": "B 97%; stretches Ir–B"}, {"frequency_cm-1": 669, "symmetry": "B3u", "allowed_in": "infrared", "gruneisen_parameter": 2.18, "slope_cm-1_per_GPa": 7.4, "kinetic_energy_and_motion": "B 98%; stretches Ir–B"}, {"frequency_cm-1": 690, "symmetry": "B3g", "allowed_in": "Raman", "gruneisen_parameter": 2.06, "slope_cm-1_per_GPa": 7.3, "kinetic_energy_and_motion": "B 98%; stretches Ir–B"}, {"frequency_cm-1": 783, "symmetry": "B1g", "allowed_in": "Raman", "gruneisen_parameter": 1.69, "slope_cm-1_per_GPa": 6.8, "kinetic_energy_and_motion": "B 100%; stretches Ir–B"}], "bulk_modulus_GPa": 196, "percent_change_of_axes_for_1_percent_of_volume": {"a": 0.39, "b": 0.28, "c": 0.33}}, "structure": {"origin_choice": 2, "cell": {"a": 6.117, "b": 9.429, "c": 10.633}, "sites": [["La", "8a", 0.125, 0.125, 0.125], ["Ir", "16g", 0.125, 0.125, 0.4944], ["B", "16f", 0.125, 0.4481, 0.125]], "relaxed_in": "r²SCAN", "starting_structure": "a calculated one from the Open Quantum Materials Database"}, "ground_state": {"method": "r²SCAN", "program": "dft", "energy_above_hull_meV_per_atom": 0, "magnetic_order": "none"}, "notes_on_the_results": {"notes": ["If it's really a metal, free electrons largely hide the infrared lines.", "A separate calculation of its harmonic spectrum, by frozen waves, found no imaginary mode at its own wavevectors."]}, "run_times": {"this_property": ["r²SCAN relaxation in a fixed cell, 6 runs (10 atoms, 576 k-points): from 7 s (2 steps) to 19 s (4 steps) on 16 vCPUs, summing to 71 s.", "r²SCAN DFPT Γ-point phonons with their ground state, 3 runs (10 atoms, 576 k-points): 10 to 14 min each on 16 vCPUs (AMD EPYC), summing to 37 min.", "Together these used 10 vCPU-hours."]}}